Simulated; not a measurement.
{"formula": "Cs6CaS4", "space_group": "P6_3mc", "property": "electric field gradients and quadrupole couplings", "method": {"name": "r²SCAN+rVV10", "program": "dft", "known_error": "In our tests on 74 crystals, 83 quadrupole couplings of various elements lay typically 10% from the measured ones, and within 25% four times in five, though small ones can be far off."}, "notes": ["The gradients are for atoms at rest. Vzz is the tensor's principal value of largest size. A coupling is the size of eQVzz/h, for the isotope's tabulated quadrupole moment Q (Stone, IAEA, INDC(NDS)-0833, 2021). A site's number counts its element's sites in the structure's order.", "The remaining notes are on the crystal's structure and ground state.", "The gap in r²SCAN+rVV10 is typically 20 to 30% too narrow, by our tests."], "structure": {"cell": {"a": 10.946, "c": 8.298}, "sites": [["Cs", "6c", 0.1455, 0.8545, 0], ["Cs", "6c", 0.4698, 0.5302, 0.3106], ["Ca", "2b", "1/3", "2/3", 0.7], ["S", "2b", "1/3", "2/3", 0.0263], ["S", "6c", 0.1961, 0.8039, 0.6002]], "relaxed_in": "r²SCAN+rVV10", "starting_structure": "a calculated one from the Alexandria database"}, "values": {"sites": {"Cs1": {"Vzz_1e21_V_per_m2": 9.23, "asymmetry": 0.68, "isotope": "133Cs", "quadrupole_coupling_size_MHz": 0.765, "highest_NQR_line_MHz": 0.156}, "Cs2": {"Vzz_1e21_V_per_m2": -6.37, "asymmetry": 0.04, "isotope": "133Cs", "quadrupole_coupling_size_MHz": 0.529, "highest_NQR_line_MHz": 0.113}, "Ca": {"Vzz_1e21_V_per_m2": 0.2, "asymmetry": 0.0, "isotope": "43Ca", "quadrupole_coupling_size_MHz": 0.2, "highest_NQR_line_MHz": 0.043}, "S1": {"Vzz_1e21_V_per_m2": -1.59, "asymmetry": 0.0, "Vzz_axis": "along c (towards a neighbouring Ca)", "isotope": "33S", "quadrupole_coupling_size_MHz": 2.67, "highest_NQR_line_MHz": 1.34}, "S2": {"Vzz_1e21_V_per_m2": 0.59, "asymmetry": 0.52, "Vzz_axis": "at 86° to its shortest bond (to Ca)", "isotope": "33S", "quadrupole_coupling_size_MHz": 0.99, "highest_NQR_line_MHz": 0.516}}}, "ground_state": {"method": "r²SCAN+rVV10", "program": "dft", "energy_above_hull_meV_per_atom": 3, "magnetic_order": "none"}, "notes_on_the_results": {"notes": ["By Löwdin's projections, S1's p orbital along the axis of Vzz holds 1.63 electrons, and the two across it 1.60 each on average; S2's p orbital along the axis of Vzz holds 1.61 electrons, and the two across it 1.62 each on average. These counts move charge from anions to cations, so they compare only between sites with like neighbours, and to about 0.03 electron. In our tests an imbalance of under 0.2 electron followed the gradient poorly."]}, "run_times": {"this_property": ["r²SCAN+rVV10 single point with electric field gradients (22 atoms, 80 k-points): 23 s on 16 vCPUs (Intel Xeon).", "r²SCAN+rVV10 single point (22 atoms, 80 k-points): 15 s on 16 vCPUs (AMD EPYC).", "Together these used 10 vCPU-minutes."]}}